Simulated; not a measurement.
{"formula": "SrCa5O6", "space_group": "C2/m", "property": "point defect", "of": {"defect": "O vacancy", "site": ["O", "8j", 0.2433, 0.3281, 0.7462]}, "method": {"name": "DD-RSH-CAM supercell at one k-point, with the atoms held where r²SCAN left them after a search in PBEsol, and corrected for its size", "program": "VASP 6.6.1, with our DFT code for the band gap and the permittivities, and pydefect 0.10.1 for the correction", "known_error": "Seven anion vacancies' levels were 0.2 eV from measured ones on average."}, "notes": ["In our tests on nine oxides of Zn, Cd or main-group metals, DD-RSH-CAM's gap was always wider than the measured one, by 0.7 eV on average. So this gap may be too wide, and levels may lie nearer one edge or both than is given.", "The remaining notes are on the crystal's structure and ground state.", "The gap in r²SCAN is typically 20 to 30% too narrow, by our tests."], "caution": "Some of these results are doubtful; see the notes after them.", "values": {"host_band_gap_eV": 6.92, "stable_charges": [2, 1, 0], "further_charges_may_be_stable": true, "transition_levels": [{"charges": "+2/+1", "above_valence_band_eV": 3.23, "below_conduction_band_eV": 3.68}, {"charges": "+1/0", "above_valence_band_eV": 5.0, "below_conduction_band_eV": 1.92}]}, "structure": {"cell": {"a": 5.954, "b": 10.314, "c": 5.949, "beta": 109.48}, "sites": [["Sr", "2a", 0, 0, 0], ["Ca", "2d", 0, 0.5, 0.5], ["Ca", "4g", 0, 0.3334, 0], ["Ca", "4h", 0, 0.1683, 0.5], ["O", "4i", 0.2582, 0, 0.7435], ["O", "8j", 0.2433, 0.3281, 0.7462]], "relaxed_in": "r²SCAN", "starting_structure": "a calculated one from the Alexandria database"}, "ground_state": {"method": "r²SCAN", "program": "our DFT code", "energy_above_hull_meV_per_atom": 19, "magnetic_order": "none"}, "notes_on_the_results": {"notes": ["Charges from +2 to 0 were calculated, in a supercell of 60 atoms whose images lie 9.7 Å apart. There, at one mean-value k-point, away from Γ, VASP relaxed six defect structures with PBEsol, and then, with r²SCAN, the best at each charge that the defect held. A relaxation stops, often at its first step in the second functional, once it is predicted to gain under 4 meV more in the first or 8 meV in the second, and that gain is counted. One that runs out of steps may have up to 50 meV left. The size correction (after Kumagai and Oba) uses a static permittivity of 15.3 to 15.6 by axis. Of two sites it is on the one that is lowest at a charge of +2, by 0.05 eV in PBEsol. Its other charges were started only there, and on another site its levels may differ.", "VASP then ran DD-RSH-CAM on three of the defect's structures and on the perfect cell, with the atoms held. Those are the states that were stable in r²SCAN or might become so, and the hybrid hasn't tested any other charge. The valence-band top is the perfect cell's highest level, moved by r²SCAN's step from its k-point to the true top, and the gap of 6.9 eV is DD-RSH-CAM's by our DFT code. DD-RSH-CAM's share of exact exchange falls from 100% at short range to 28% at long range, which is the inverse of the crystal's electronic permittivity, and is half way between at 0.3 Å.", "As the Fermi level rises through the gap, the defect's charge goes from +2 to +1, then 0. (+2/+1) lies 3.23 eV above the valence-band top and 3.68 eV below the conduction-band bottom. (+1/0) lies 5.00 eV above the valence-band top and 1.92 eV below the conduction-band bottom. No negative state was found to be stable in the gap.", "Counting from the valence-band top, the study from r²SCAN's energies, in HSE06's gap of 5.2 eV, has (+2/+1) at 2.26 eV; (+1/0) at 3.98 eV. That puts (+2/+1) 2.94 eV and (+1/0) 1.21 eV below HSE06's conduction-band bottom.", "At a charge of +2, its 5 nearest Ca (at first 2.35 to 2.44 Å away) move about 0.2 Å outwards, and its nearest Sr (at first 2.49 Å away) moves about 0.1 Å outwards. At a charge of +1, with one unpaired electron and 65% of the atoms' spin on one Sr and five Ca, its 5 nearest Ca (at first 2.35 to 2.44 Å away) move about 0.15 Å outwards, and its nearest Sr (at first 2.49 Å away) moves about 0.05 Å outwards. At a charge of 0, its 5 nearest Ca (at first 2.35 to 2.44 Å away) move about 0.05 Å outwards, and its nearest Sr (at first 2.49 Å away) moves by under 0.05 Å on average.", "No run was made at a negative charge, since the search stops where PBEsol shows no level of the defect's own for more electrons, so such a state isn't ruled out."]}, "run_times": {"this_property": ["Our DFT code, r²SCAN DFPT permittivity and Born charges with their ground state (12 atoms, 60 k-points, further k-points of its own for the field's response): 12 s on 16 vCPUs (AMD EPYC).", "Our DFT code, RPA@r²SCAN dielectric matrix at one q-point with its ground state (12 atoms, 3 k-points, 718 empty bands, 150 eV screening cutoff): 13 s on 16 vCPUs (AMD EPYC).", "Our DFT code, DD-RSH-CAM single point (12 atoms, 36 k-points): 33 s on 16 vCPUs (AMD EPYC).", "Our DFT code, DD-RSH-CAM's screened stand-in single point with band energies (12 atoms, 36 k-points, bands at 1 k-point): 40 s on 16 vCPUs (AMD EPYC).", "Our DFT code, r²SCAN single point (12 atoms, 60 k-points): 9 s on 4 vCPUs (AMD EPYC).", "Our DFT code, HSE06 single point with band energies (12 atoms, 36 k-points, bands at 1 k-point): 34 s on 16 vCPUs (AMD EPYC).", "Our DFT code, r²SCAN single point with band energies (12 atoms, 5×5×5 k-mesh, bands at 4 k-points): 13 s on 4 vCPUs (AMD EPYC).", "Our DFT code, r²SCAN DFPT Γ-point phonons, permittivity and Born charges with their ground state (12 atoms, 60 k-points, further k-points of its own for the field's response): 26 s on 16 vCPUs (AMD EPYC).", "pydefect, finite-size charge corrections, 8 runs: 2 to 4 s each on 4 vCPUs, summing to 20 s.", "Its runs, timed or not, include those on the perfect crystal, and the semilocal search for the defect's structures."]}}